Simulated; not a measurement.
{"formula": "Y5ScAl6", "space_group": "Immm", "property": "orbital make-up of the electronic states", "method": {"name": "r²SCAN, with Löwdin's projections of the states", "program": "our DFT code", "known_error": "In our tests on 61 crystals, our DFT code and VASP agreed within 0.05 eV on a centre and 1 point on a share nine times in ten, but another choice of orbitals often changes a share by 10 to 60% of itself, and typically moves a centre by 0.1 eV, or by 0.3 for an early metal's d and 0.7 for a metal's p."}, "notes": ["Our DFT code projects the states on free atoms' orbitals, made orthogonal by Löwdin's method, and our own script averages over energy, so counts and shares are approximate.", "A shell's centre is the mean energy of the middle 80% of its filled states, over all its element's atoms, and its marks are the means around their 10% and 90% points. Its count includes its share of the bonds, so a formally empty shell has one too.", "Energies are from the Fermi level, and states are counted down to −17 eV. A shell may have gaps between its marks, so its centre is a mean and needn't be a level. Weight in a distant band can pull a mark far out, and the centre too.", "Densities of states are of both spins, and are converged to about 5%, except beside narrow peaks and in dips. Those at the Fermi level are averaged over about 0.1 eV, so beside a steep edge they take in its tail.", "The rest of the states lies in shells that aren't named, such as most elements' outer s, or in no orbital, as between the atoms. Most metals' empty p shells aren't projected on, so their neighbours' counts and shares take in part of that weight.", "The d shells of Y and Sc are wide enough to take in part of the neighbours' states, so their weight in the filled states and at the Fermi level can be too high."], "structure": {"cell": {"a": 5.06, "b": 7.077, "c": 15.17}, "sites": [["Y", "2a", 0, 0, 0], ["Y", "4i", 0, 0, 0.3262], ["Y", "4j", 0.5, 0, 0.1628], ["Sc", "2d", 0.5, 0, 0.5], ["Al", "4h", 0, 0.2259, 0.5], ["Al", "8l", 0, 0.2624, 0.1613]], "relaxed_in": "r²SCAN", "starting_structure": "a calculated one from the Alexandria database"}, "values": {"filled_shells": {"Y 4d": {"electrons_per_atom": 2.3, "centre_eV": -2.17, "lower_mark_eV": -5.3, "upper_mark_eV": -0.4}, "Sc 3d": {"electrons_per_atom": 1.9, "centre_eV": -1.78, "lower_mark_eV": -4.8, "upper_mark_eV": -0.4}, "Al 3p": {"electrons_per_atom": 2.2, "centre_eV": -2.37, "lower_mark_eV": -5.2, "upper_mark_eV": -0.9}}, "states_at_the_fermi_level_per_eV_per_atom": 0.34, "mean_states_per_eV_per_atom_in_ranges_from_the_fermi_level": {"−1.5 to 0 eV": 0.52, "−0.3 to 0 eV": 0.35, "0 to 0.3 eV": 0.39, "0 to 1.5 eV": 0.96}, "shares_at_the_fermi_level_percent": {"Y 4d": 53, "Al 3p": 20, "Sc 3d": 12, "the rest": 15}, "states_at_the_fermi_level_per_eV_per_atom_of_its_element": {"Y 4d": 0.43, "Sc 3d": 0.48, "Al 3p": 0.14}}, "ground_state": {"method": "r²SCAN", "program": "our DFT code", "energy_above_hull_meV_per_atom": 49, "magnetic_order": "none"}, "notes_on_the_results": {"notes": ["Within 1.5 eV of the Fermi level the density of states, per eV and atom and averaged over about 0.1 eV, is highest (1.42) at +0.90 eV. Within 1.5 eV of the Fermi level it is lowest (0.32) at +0.05 eV."]}, "run_times": {"this_property": ["Our DFT code, r²SCAN single point with density of states (12 atoms, 8×8×8 k-mesh, 14×14×14 k-mesh for the density of states): 48 s on 16 vCPUs (AMD EPYC)."]}}